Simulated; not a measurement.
{"formula": "Y2Pd9Zn", "space_group": "P4/mmm", "property": "relaxed structure and formation energy", "method": {"name": "r²SCAN", "program": "dft", "known_error": "On alloys and other crystals with few anions or none in our tests, it missed measured formation enthalpies by 0.05 eV per atom and volumes by 1.5% on average. Its competing phases and elements may have used any of our builds. Put on one zero, their energies agreed within 0.13 meV per atom in nine of ten, but about one magnetic run in fifty ended in another state."}, "notes": ["A learned potential took the relaxation's first steps, and DFT finished it. No distortion of lower symmetry was looked for, except any that an order of spins or orbitals brings, so the crystal may be unstable against one.", "The hull is built from a list of measured and predicted phases of these elements, in the same method. Most of those were relaxed by a learned potential and then loosely by DFT, which in a few left the potential's cell as it was.", "In our tests the cohesive energies of 22 transition metals missed by 0.4 eV per atom on average, and a compound carries its elements' errors in proportion.", "The states at the Fermi level are averaged over about 0.1 eV.", "A label such as Pd1 counts that element's sites, in the structure's order.", "The formation energy is relative to hcp Y (ferromagnetic in r²SCAN, unlike the real metal; the moments lower that metal by about 40 meV per Y atom), fcc Pd (ferromagnetic in r²SCAN, unlike the real metal; the moments lower that metal by about 10 meV per Pd atom) and hcp Zn.", "Our list of phases has no other structure of this formula, so none was compared."], "structure": {"cell": {"a": 4.064, "c": 11.856}, "sites": [["Y", "2g", 0, 0, 0.3241], ["Pd", "1c", 0.5, 0.5, 0], ["Pd", "2e", 0, 0.5, 0.5], ["Pd", "2h", 0.5, 0.5, 0.3279], ["Pd", "4i", 0, 0.5, 0.1516], ["Zn", "1a", 0, 0, 0]], "relaxed_in": "r²SCAN", "before_relaxation": {"source": "a calculated one from the Alexandria database", "space_group": "P4/mmm", "cell": {"a": 4.096, "c": 12.001}, "sites": [["Y", "2g", 0, 0, 0.3245], ["Pd", "1c", 0.5, 0.5, 0], ["Pd", "2e", 0, 0.5, 0.5], ["Pd", "2h", 0.5, 0.5, 0.3277], ["Pd", "4i", 0, 0.5, 0.1523], ["Zn", "1a", 0, 0, 0]]}}, "values": {"formation_energy_eV_per_atom": -0.682, "energy_above_hull_meV_per_atom": 27, "cohesive_energy_eV_per_atom": 4.57, "band_gap_eV": 0.0, "states_at_fermi_level_per_eV_per_atom": 0.76, "unenhanced_sommerfeld_coefficient_mJ_per_K2_per_mol_of_atoms": 1.8, "density_g_per_cm3": 10.18, "volume_Å3_per_atom": 16.32, "magnetic_order": "none", "dimensions_of_bonding": 3, "is_polar": false, "nearest_neighbours_Å": {"Pd–Pd": 2.71, "Pd–Zn": 2.71, "Y–Pd": 2.87}, "neighbours": {"Y": "12 Pd (4 at 2.87, 4 at 2.88 and 4 at 2.91 Å) [cuboctahedron]", "Pd1": "8 Pd at 2.71 Å and 4 Zn at 2.87 Å [cuboctahedron]", "Pd2": "8 Pd (4 at 2.87 and 4 at 2.88 Å) and 4 Y at 2.91 Å [cuboctahedron]", "Pd3": "4 Y at 2.87 Å and 8 Pd (4 at 2.88 and 4 at 2.92 Å) [cuboctahedron]", "Pd4": "8 Pd (2 at 2.71, 4 at 2.87 and 2 at 2.92 Å), 2 Zn at 2.71 Å and 2 Y at 2.88 Å [cuboctahedron]", "Zn": "12 Pd (8 at 2.71 and 4 at 2.87 Å) [cuboctahedron]"}, "shortest_distances_of_other_pairs_Å": {"Y–Zn": 3.84}, "lowest_mixture_of_other_formulas": [{"formula": "YPd3", "space_group": "Pm-3m", "share_of_atoms": 0.583, "formation_energy_eV_per_atom": -0.883, "structure_is_from": "the Materials Project"}, {"formula": "Pd2Zn", "space_group": "Pnma", "share_of_atoms": 0.25, "formation_energy_eV_per_atom": -0.48, "structure_is_from": "the Materials Project"}, {"formula": "YPd7", "space_group": "Fm-3m", "share_of_atoms": 0.167, "formation_energy_eV_per_atom": -0.448, "structure_is_by_analogy": true}], "energy_above_that_mixture_meV_per_atom": 27}, "notes_on_the_results": {"notes": ["No lower state came from starting with parallel or opposed spins."]}, "run_times": {"relaxation_and_ground_state": ["The learned potential PET-MAD, first guess at the structure, which DFT may not use (12 atoms): 9 s on 4 vCPUs (Intel Xeon).", "r²SCAN single point, 6 runs (12 atoms): from 15 s (144 k-points, light settings) to 50 s (144 k-points, spin-polarised, light settings) on 4 vCPUs (Intel Xeon), summing to 3.2 min.", "r²SCAN single point, 3 runs (24 atoms, 72 k-points, spin-polarised, light settings): 11 to 19 s each on 16 vCPUs (AMD EPYC), summing to 45 s.", "r²SCAN relaxation (12 atoms, 196 k-points, 5 steps): 6 s on 16 vCPUs (AMD EPYC).", "r²SCAN single point with band energies (12 atoms, 256 k-points, bands at 115 k-points): 10 s on 16 vCPUs (AMD EPYC).", "Together these used 30 vCPU-minutes."]}}